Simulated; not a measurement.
{"formula": "MgGe3Br8", "space_group": "R-3m", "property": "refractive index and optical absorption", "method": {"name": "r²SCAN+rVV10 by independent particles, moved to HSE06's gap, without excitons, local fields, phonons or spin–orbit coupling", "program": "dft", "known_error": "In our tests on 54 crystals with direct gaps over 1.2 eV, it missed the refractive index measured below the gap by 3% on average, while Abbe numbers were about a quarter too high, and absorption near the edge was often only half the measured."}, "notes": ["Local fields would lower the index and the absorption most for light polarised perpendicular to its layers. In our tests on four layered semiconductors, that index less the one within the layers was 0.2 to 0.6 too high, so a large birefringence may be half the real one, and a small one many times too small or of the wrong sign.", "The onsets share the error of HSE06's gap. In our tests on 31 oxides and halides of Zn, Cd, Ga, In, Ge, Sn or Sb, HSE06's gap was nearly always narrower than the measured one, by 0.55 eV on average.", "Coordinates of k are in the reciprocal axes of the conventional cell.", "The remaining notes are on the crystal's structure and ground state.", "The gap of a halide in r²SCAN+rVV10 is typically 25 to 35% too narrow, by our tests."], "values": {"refractive_index_at_long_wavelengths": 2.29, "electronic_permittivity": 5.23, "refractive_index_at_589_nm": 2.42, "refractive_index_at_589_nm_by_polarisation": {"across c": 2.45, "along c": 2.34}, "birefringence_at_long_wavelengths": 0.096, "birefringence_at_589_nm": 0.115, "abbe_number": 13, "onset_of_direct_absorption_at_1_per_μm_eV": 3.45, "onset_above_band_gap_eV": 0.22, "onset_of_direct_absorption_at_10_per_μm_eV": 3.79, "direct_absorption_at_589_nm_per_μm": 0, "efficiency_of_an_ideal_solar_cell_0.5_μm_thick_by_direct_absorption_percent": 1.4}, "structure": {"cell": {"a": 7.933, "c": 18.962}, "sites": [["Mg", "3a", 0, 0, 0], ["Ge", "9e", 0.5, 0, 0], ["Br", "6c", 0, 0, 0.2481], ["Br", "18h", 0.1598, 0.8402, 0.082]], "relaxed_in": "r²SCAN+rVV10", "starting_structure": "a calculated one from the Alexandria database"}, "ground_state": {"method": "r²SCAN+rVV10", "program": "dft", "energy_above_hull_meV_per_atom": 16, "magnetic_order": "none"}, "notes_on_the_results": {"notes": ["Every transition is moved up by 0.52 eV, which makes the least direct gap 3.35 eV, as in HSE06. The band gap in HSE06 is 3.23 eV, and without phonons nothing is absorbed between the two.", "The transition across r²SCAN+rVV10's least direct gap, at the zone-boundary point k = (0, 0, 1.5), is weak: its Kane energy 2|p|²/m is 0.90 eV, as a mean over polarisations (0.00 across c and 2.7 along c). The first transition at that point whose mean Kane energy is 1 eV or more lies 1.20 eV higher.", "Some polarisation reaches 1 per μm at 3.36 eV, and at 3.67 eV all of them do, a spread of 0.31 eV. By axis, it is first reached at 3.67 eV across c and 3.36 eV along c.", "Up to 10 eV, the mean ε₂, smoothed by 0.1 eV, has peaks of 9.9 at 4.7 eV and 11 at 6.0 eV."]}, "run_times": {"this_property": ["HSE06 single point with band energies (12 atoms, 3×3×3 k-mesh, bands at 6 k-points): 54 s on 16 vCPUs (Intel Xeon).", "r²SCAN+rVV10 single point with independent-particle optics (12 atoms, 4×4×4 k-mesh, 116 bands, k·p interpolation between the k-points): 64 s on 4 vCPUs (Intel Xeon).", "r²SCAN+rVV10 single point with independent-particle optics (12 atoms, 4×4×4 k-mesh, 1 k-point for the optics, 27 empty bands): 38 s on 4 vCPUs (Intel Xeon).", "Together these used 21 vCPU-minutes."]}}